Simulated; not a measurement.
{"formula": "AgZr6N4", "space_group": "Cmcm", "property": "orbital make-up of the electronic states", "method": {"name": "r²SCAN, with Löwdin's projections of the states", "program": "our DFT code", "known_error": "In our tests on 61 crystals, our DFT code and VASP agreed within 0.05 eV on a centre and 1 point on a share nine times in ten, but another choice of orbitals often changes a share by 10 to 60% of itself, and typically moves a centre by 0.1 eV, or by 0.3 for an early metal's d and 0.7 for a metal's p."}, "notes": ["Our DFT code projects the states on free atoms' orbitals, made orthogonal by Löwdin's method, and our own script averages over energy, so counts and shares are approximate.", "A shell's centre is the mean energy of the middle 80% of its filled states, over all its element's atoms, and its marks are the means around their 10% and 90% points. Its count includes its share of the bonds, so a formally empty shell has one too.", "What a shell has below the lowest energy that is counted, as in the 2s bands of N, O and F, is left out, so its count can be short.", "Energies are from the Fermi level, and states are counted down to −12 eV. A shell may have gaps between its marks, so its centre is a mean and needn't be a level. Weight in a distant band can pull a mark far out, and the centre too.", "Densities of states are of both spins, and are converged to about 5%, except beside narrow peaks and in dips. Those at the Fermi level are averaged over about 0.1 eV, so beside a steep edge they take in its tail.", "The rest of the states lies in shells that aren't named, such as most elements' outer s, or in no orbital, as between the atoms. Most metals' empty p shells aren't projected on, so their neighbours' counts and shares take in part of that weight."], "structure": {"cell": {"a": 3.322, "b": 11.137, "c": 17.348}, "sites": [["Ag", "4c", 0, 0.1571, 0.25], ["Zr", "4a", 0, 0, 0], ["Zr", "4c", 0, 0.8555, 0.25], ["Zr", "8f", 0, 0.2776, 0.0785], ["Zr", "8f", 0, 0.4651, 0.6466], ["N", "8f", 0, 0.0947, 0.6201], ["N", "8f", 0, 0.3608, 0.5387]], "relaxed_in": "r²SCAN", "starting_structure": "a calculated one from the Alexandria database"}, "values": {"filled_shells": {"Ag 4d": {"electrons_per_atom": 9.6, "centre_eV": -5.75, "lower_mark_eV": -6.2, "upper_mark_eV": -5.0}, "Zr 4d": {"electrons_per_atom": 2.7, "centre_eV": -3.02, "lower_mark_eV": -6.0, "upper_mark_eV": -0.5}, "N 2p": {"electrons_per_atom": 4.1, "centre_eV": -5.1, "lower_mark_eV": -6.4, "upper_mark_eV": -3.8}}, "states_at_the_fermi_level_per_eV_per_atom": 0.39, "mean_states_per_eV_per_atom_in_ranges_from_the_fermi_level": {"−1.5 to 0 eV": 0.47, "−0.3 to 0 eV": 0.39, "0 to 0.3 eV": 0.3, "0 to 1.5 eV": 0.45}, "shares_at_the_fermi_level_percent": {"Zr 4d": 78, "N 2p": 10, "Ag 4d": 2, "the rest": 10}, "states_at_the_fermi_level_per_eV_per_atom_of_its_element": {"Ag 4d": 0.094, "Zr 4d": 0.56, "N 2p": 0.1}}, "ground_state": {"method": "r²SCAN", "program": "our DFT code", "energy_above_hull_meV_per_atom": 37, "magnetic_order": "none"}, "notes_on_the_results": {"notes": ["Within 1.5 eV of the Fermi level the density of states, per eV and atom and averaged over about 0.1 eV, is highest (0.62) at −1.35 eV. It stays above half of that from −1.88 to +0.13 eV, which reaches beyond those 1.5 eV. Within 1.5 eV of the Fermi level it is lowest (0.28) at +0.20 eV."]}, "run_times": {"this_property": ["Our DFT code, r²SCAN single point with density of states (22 atoms, 363 k-points, 1,764-point k-mesh for the density of states): 3.5 min on 16 vCPUs (Intel Xeon)."]}}